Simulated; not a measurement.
{"formula": "Ca3ZnO4", "space_group": "P4/mmm", "property": "surface energy and band edges", "of": {"face": "(1 1 2)", "termination": "CaO, with CaZnO2 at 0.99 Å beneath it as cut"}, "method": {"name": "r²SCAN on a slab, with HSE06 for the band edges that are marked so", "program": "dft", "known_error": "In our tests on ten faces, ionisation energies were on average 0.4 eV off in HSE06 and 0.8 in r²SCAN, and up to 1.1 and 1.7 too low (MgO), and seven faces' affinities 0.3 and 0.4 eV off on average, and up to 0.9 and 1.2; the surface energy is untested."}, "notes": ["The band edges are the crystal's own, and leave out the face's states in the gap.", "The cut parts a slightly buckled plane of atoms, and a face that ends in the whole plane can have very different values.", "The cut breaks 20.5 Ca–O (2.36 to 2.46 Å) and 4.1 Zn–O (2.36 Å) bonds per nm², for the two new faces together.", "The slab is bare and stoichiometric. A learned potential (PET-OMat) chose its cut and starting positions, from which r²SCAN relaxed it, with its middle held. A reconstruction may have been missed.", "The remaining notes are on the crystal's structure and ground state.", "The gap in r²SCAN is typically 20 to 30% too narrow, by our tests."], "caution": "Some of these results are doubtful; see the notes after them.", "values": {"surface_energy_J_per_m2": 0.99, "ionisation_energy_eV": 4.09, "electron_affinity_eV": 1.09, "ionisation_energy_hse06_eV": 4.72, "electron_affinity_hse06_eV": 0.74, "gap_at_face_eV": 2.65, "filled_surface_states_above_valence_top_eV": 0.35, "tensile_surface_stress_averaged_over_directions_N_per_m": 0.2, "outer_atoms_move_out_from_slab_middle_A": {"O": -0.11, "Ca": -0.07}}, "structure": {"cell": {"a": 3.335, "c": 9.232}, "sites": [["Ca", "1a", 0, 0, 0], ["Ca", "2h", 0.5, 0.5, 0.263], ["Zn", "1b", 0, 0, 0.5], ["O", "1c", 0.5, 0.5, 0], ["O", "1d", 0.5, 0.5, 0.5], ["O", "2g", 0, 0, 0.2666]], "relaxed_in": "r²SCAN", "starting_structure": "a calculated one from the Alexandria database", "slab": {"atoms": 64, "thickness_A": 16.8, "surface_cell": {"a": 4.72, "b": 10.37, "gamma": 90.0}}}, "ground_state": {"method": "r²SCAN", "program": "dft", "energy_above_hull_meV_per_atom": 84, "magnetic_order": "none"}, "notes_on_the_results": {"notes": ["Relaxed in a learned potential, the crystal itself gains a little by distorting, which may have lowered this surface energy by up to 0.10 J/m²."]}, "run_times": {"this_property": ["The learned potential PET-OMat, first guess at the structure, which DFT may not use (8 atoms): 14 s on 4 vCPUs (AMD EPYC).", "The learned potential PET-OMat, screening and relaxations of candidate slabs, 4 runs (at most 128 atoms): from 47 s (1 face) to 4.5 min (14 faces) on 16 vCPUs, summing to 7.9 min.", "r²SCAN single point, 11 runs (cell with vacuum): from 13 s (40 atoms, 10 k-points) to 64 s (128 atoms, 10 k-points) on 16 vCPUs (AMD EPYC), summing to 6.9 min.", "r²SCAN single point, 7 runs: from 8 s (8 atoms, 165 k-points) to 54 s (40 atoms, 9 k-points, cell with vacuum) on 4 vCPUs (AMD EPYC), summing to 3.0 min.", "r²SCAN relaxation in a fixed cell, 8 runs (cell with vacuum): from 24 s (40 atoms, 8 k-points, 5 steps) to 93 s (88 atoms, 6 k-points, 9 steps) on 16 vCPUs (AMD EPYC), summing to 5.7 min.", "r²SCAN single point with band energies, 4 runs (cell with vacuum): from 47 s (64 atoms, 10 k-points, bands at 18 k-points) to 2.4 min (128 atoms, 10 k-points, bands at 13 k-points) on 16 vCPUs (AMD EPYC), summing to 6.0 min.", "r²SCAN single point with band energies, 2 runs (8 atoms, bands at 1 k-point): 5 s (50 k-points) and 6 s (72 k-points) on 4 vCPUs (AMD EPYC).", "HSE06 single point with band energies (8 atoms, 50 k-points, bands at 3 k-points): 7 s on 16 vCPUs (AMD EPYC).", "HSE06 single point, 4 runs (cell with vacuum): from 54 s (40 atoms, 6 k-points) to 2.0 min (80 atoms, 3 k-points) on 16 vCPUs (AMD EPYC), summing to 5.0 min.", "Together these used 8.6 vCPU-hours.", "These runs were for 4 cuts of its faces together."]}}